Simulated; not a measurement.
{"formula": "Ba2Zn2O2TeSe", "space_group": "P3m1", "property": "infrared spectrum", "method": {"name": "r²SCAN, from the harmonic vibrations at Γ and the Born charges", "program": "dft", "known_error": "In our tests of r²SCAN on 200 measured infrared and Raman lines of 41 crystals, half of the frequencies were within 1.6% and nine in ten within 7%, soft ones worst, but no intensity was compared with a measurement."}, "notes": ["By symmetry, the optical modes are 7A1 + 7E, seen in both Raman and infrared spectra.", "Only a few kinds of bond are examined in naming a mode's motion, so it may also stretch others.", "The lines are at their harmonic, transverse frequencies. Stability away from Γ wasn't calculated. Intensities are areas, averaged over directions and for a mole of the formula as it's written. A relative one has the largest as 100. Brackets give the direction of the field that is absorbed. Only the main shares of the kinetic energy are given.", "The values leave out spin–orbit coupling.", "The remaining notes are on the crystal's structure and ground state.", "The gap of an oxide of Zn, Cd, In or tetravalent Sn in r²SCAN is often half the real one.", "With spin–orbit coupling a gap in r²SCAN is usually too narrow, so it needn't be nearer the real one than the gap without."], "values": {"infrared_active_lines": 14, "strongest_line_cm-1": 279, "its_intensity_km_per_mol": 1601, "total_intensity_km_per_mol": 3464, "highest_polar_longitudinal_frequency_cm-1": 586, "lines": [{"frequency_cm-1": 42, "symmetry": "E (⊥ c)", "relative_intensity": 0, "raman_active": true, "kinetic_energy": "Ba 44%, Zn 24%, Te 18%"}, {"frequency_cm-1": 63, "symmetry": "E (⊥ c)", "relative_intensity": 0, "raman_active": true, "kinetic_energy": "Ba 53%, Te 24%"}, {"frequency_cm-1": 77, "symmetry": "E (⊥ c)", "relative_intensity": 2, "raman_active": true, "kinetic_energy": "Ba 48%, Zn 24%, Se 21%"}, {"frequency_cm-1": 78, "symmetry": "A1 (∥ c)", "relative_intensity": 0, "raman_active": true, "kinetic_energy": "Ba 37%, Zn 29%, Te 18%"}, {"frequency_cm-1": 108, "symmetry": "A1 (∥ c)", "relative_intensity": 3, "raman_active": true, "kinetic_energy": "Ba 56%, Te 43%"}, {"frequency_cm-1": 121, "symmetry": "A1 (∥ c)", "relative_intensity": 7, "raman_active": true, "kinetic_energy": "Se 50%, Ba 44%"}, {"frequency_cm-1": 131, "symmetry": "E (⊥ c)", "relative_intensity": 24, "raman_active": true, "kinetic_energy": "Zn 51%, Se 49%", "motion": "stretches Zn–Se"}, {"frequency_cm-1": 150, "symmetry": "E (⊥ c)", "relative_intensity": 14, "raman_active": true, "kinetic_energy": "Zn 68%, Te 32%", "motion": "stretches Zn–Te"}, {"frequency_cm-1": 177, "symmetry": "A1 (∥ c)", "relative_intensity": 0, "raman_active": true, "kinetic_energy": "Zn 65%", "motion": "shifts ZnO groups"}, {"frequency_cm-1": 183, "symmetry": "A1 (∥ c)", "relative_intensity": 0, "raman_active": true, "kinetic_energy": "Zn 54%, Se 22%", "motion": "shifts ZnO groups"}, {"frequency_cm-1": 279, "symmetry": "E (⊥ c)", "relative_intensity": 100, "raman_active": true, "kinetic_energy": "O 93%", "motion": "turns ZnO groups"}, {"frequency_cm-1": 282, "symmetry": "E (⊥ c)", "relative_intensity": 4, "raman_active": true, "kinetic_energy": "O 93%", "motion": "turns ZnO groups"}, {"frequency_cm-1": 527, "symmetry": "A1 (∥ c)", "relative_intensity": 62, "raman_active": true, "kinetic_energy": "O 86%", "motion": "stretches Zn–O"}, {"frequency_cm-1": 583, "symmetry": "A1 (∥ c)", "relative_intensity": 0, "raman_active": true, "kinetic_energy": "O 87%", "motion": "stretches Zn–O"}]}, "structure": {"cell": {"a": 4.248, "c": 12.517}, "sites": [["Ba", "1a", 0, 0, 0], ["Ba", "1b", "1/3", "2/3", 0.4819], ["Zn", "1c", "2/3", "1/3", 0.2711], ["Zn", "1c", "2/3", "1/3", 0.7892], ["O", "1c", "2/3", "1/3", 0.4217], ["O", "1c", "2/3", "1/3", 0.9403], ["Te", "1a", 0, 0, 0.7044], ["Se", "1b", "1/3", "2/3", 0.2038]], "relaxed_in": "r²SCAN", "starting_structure": "a calculated one from the Open Quantum Materials Database"}, "ground_state": {"method": "r²SCAN", "program": "dft", "energy_above_hull_meV_per_atom": 43, "magnetic_order": "none"}, "notes_on_the_results": {"notes": ["The Born charges, as means over directions and each element's atoms, are 2.69 for Ba, 2.07 for Zn, −2.59 for O, −2.07 for Te and −2.27 for Se. A line's dipole needn't follow from the mean Born charges, since their principal values run from 1.58 to 2.37 for Zn, from −2.37 to −1.46 for Te and from −2.59 to −1.62 for Se."]}, "run_times": {"this_property": ["r²SCAN DFPT Γ-point phonons, permittivity and Born charges with their ground state (8 atoms, 144 k-points, further k-points of its own for the field's response): 42 s on 16 vCPUs (AMD EPYC)."]}}